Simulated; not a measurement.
{"formula": "C4H2KN3O", "space_group": "P2_1/c", "property": "Seebeck coefficient against doping and temperature", "of": {"carriers": "electrons"}, "method": {"name": "Boltzmann equation at a constant relaxation time, on r²SCAN's bands with spin–orbit coupling and without rVV10", "program": "The DFT code and BoltzTraP2 26.3.1", "known_error": "In our only tests with gaps over 1 eV in r²SCAN, on three oxides and TiCoSb, whose gaps reach 2.2 eV, it fell short of all 14 measured coefficients, typically by a third. Our checks add no k-points between the lines that a note describes, so a value can occasionally be off by several times what they show, above all where many bands cross near an edge, as in a supercell."}, "notes": ["Each mass is that of one parabolic band with as many electrons and the same conductivity or Seebeck coefficient.", "While one sign of carrier conducts, the coefficient depends on how the relaxation time changes with energy, and not on its length. The second set of values has scattering in proportion to the density of states, which in doped crystals missed measurements by more, nearly always falling short, and sometimes had the wrong sign.", "The highest power factor is sought among the dopings of 10¹⁷ to 10²¹ per cm³ that give the coefficient the carriers' own sign, and leave the Fermi level within 0.5 eV of the gap.", "Doping only moves the Fermi level in the static crystal's bands, which is crude at 10²¹ per cm³. Phonon drag and polarons are left out, and whether the crystal can be so doped or so heated isn't calculated.", "The remaining notes are on the crystal's structure and ground state.", "The gap in r²SCAN+rVV10 is typically 20 to 30% too narrow, by our tests."], "caution": "Some of these results are doubtful; see the notes after them.", "values": {"net_doping_per_cm3": [1e+18, 1e+19, 1e+20, 1e+21], "seebeck_coefficient_microvolt_per_K": {"300 K": [-725, -527, -330, -138], "600 K": [-763, -564, -365, -161], "900 K": [-775, -577, -378, -172]}, "seebeck_coefficient_with_scattering_by_density_of_states_microvolt_per_K": {"300 K": [-676, -478, -283, -114], "600 K": [-750, -552, -354, -157], "900 K": [-772, -574, -375, -173]}, "seebeck_coefficient_by_axis_microvolt_per_K": {"best conducting": {"300 K": [-737, -539, -341, -149], "600 K": [-770, -571, -372, -167], "900 K": [-777, -578, -379, -172]}, "second": {"300 K": [-707, -509, -312, -120], "600 K": [-750, -551, -352, -148], "900 K": [-770, -572, -373, -169]}, "third": {"300 K": [null, null, null, null], "600 K": [null, null, null, null], "900 K": [null, null, null, null]}}, "conductivity_over_relaxation_time_1e18_per_ohm_m_s": {"300 K": [0.0032, 0.032, 0.32, 2.7], "600 K": [0.0021, 0.021, 0.21, 1.8], "900 K": [0.0015, 0.015, 0.15, 1.4]}, "conductivity_over_relaxation_time_by_axis_1e18_per_ohm_m_s": {"best conducting": {"300 K": [0.0057, 0.057, 0.57, 5.1], "600 K": [0.0041, 0.041, 0.4, 3.7], "900 K": [0.0031, 0.031, 0.3, 2.7]}, "second": {"300 K": [0.0039, 0.039, 0.38, 2.9], "600 K": [0.0022, 0.022, 0.22, 1.9], "900 K": [0.0016, 0.016, 0.15, 1.3]}, "third": {"300 K": [null, null, null, null], "600 K": [null, null, null, null], "900 K": [null, null, null, null]}}, "fermi_level_above_the_conduction_band_bottom_eV": {"300 K": [-0.16, -0.1, -0.04, 0.03], "600 K": [-0.38, -0.26, -0.14, -0.01], "900 K": [-0.6, -0.42, -0.25, -0.05]}, "conductivity_mass_in_electron_masses": {"300 K": [8.8, 8.8, 8.9, 11], "600 K": [13, 13, 14, 15], "900 K": [18, 18, 18, 21]}, "seebeck_mass_in_electron_masses": {"300 K": [6.0, 6.0, 6.0, 5.4], "600 K": [4.0, 4.0, 4.0, 3.4], "900 K": [3.0, 2.9, 2.9, 2.5]}, "highest_power_factor_over_relaxation_time_1e10_W_per_m_K2_s": {"300 K": 5.6, "600 K": 5.1, "900 K": 4.2}, "doping_at_that_power_factor_per_cm3": {"300 K": 6e+20, "600 K": 7e+20, "900 K": 7e+20}, "seebeck_coefficient_at_that_power_factor_microvolt_per_K": {"300 K": -182, "600 K": -200, "900 K": -201}, "gap_of_these_bands_eV": 4.14}, "structure": {"cell": {"a": 8.175, "b": 3.748, "c": 19.017, "beta": 94.06}, "sites": [["K", "4e", 0.153, 0.1825, 0.0962], ["C", "4e", 0.167, 0.229, 0.325], ["C", "4e", 0.2432, 0.5616, 0.9365], ["C", "4e", 0.2938, 0.0992, 0.3757], ["C", "4e", 0.4592, 0.1428, 0.3656], ["O", "4e", 0.0183, 0.1936, 0.3365], ["N", "4e", 0.1932, 0.6939, 0.9861], ["N", "4e", 0.2111, 0.117, 0.7655], ["N", "4e", 0.4038, 0.6873, 0.1459], ["H", "4e", 0.124, -0.0146, 0.7342], ["H", "4e", 0.3293, 0.0621, 0.758]], "relaxed_in": "r²SCAN+rVV10", "starting_structure": "a measured one from the Crystallography Open Database"}, "ground_state": {"method": "r²SCAN+rVV10", "program": "dft", "energy_above_hull_meV_per_atom": 193, "magnetic_order": "none"}, "notes_on_the_results": {"notes": ["The electrons are so heavy that they may hop rather than move in bands, which the calculation assumes.", "The bands have a gap of 4.14 eV, against a gap of 4.15 eV without spin–orbit coupling.", "The sums count the calculated bands' states within 1.2 eV of the band edges, with BoltzTraP2's limit on the Fermi function's argument (fd._FD_XMAX) set to 60. For the second set, our script finds the mean squared velocity at each energy in bins of 0.005 meV, on up to eight randomly shifted k-meshes.", "BoltzTraP2 interpolated the bands from 453 k-points that symmetry leaves distinct, and misses further points near the edges by about 1 meV. The crystal's lattice planes lie up to 19.0 Å apart, so each k-point near a band edge was put on a line of 16 across the zone, at right angles to those planes. As a check, the sums were repeated with lines of half as many, and with a Fourier series that is smoother from one line to the next, each time with other random shifts. That changes the given tables of Seebeck coefficients and conductivities by 2% or less, with a coefficient's size taken as at least 86 μV/K and at most 500. Any that it changes by over 5%, or doesn't give, is null, as is an axis's coefficient wherever its conductivity is. So is any mass or power factor that rests on one, or itself changes by over 10%, or whose best doping isn't settled.", "The values without an axis are for grains of all orientations side by side. In so low a symmetry the axes are the conductivity's principal ones, which are found anew at each doping and temperature. It can conduct under 5% as well along the third as it does at best, so the coefficient there is of little use."]}, "run_times": {"this_property": ["r²SCAN single point (44 atoms, 16 k-points): 25 s on 4 vCPUs (AMD EPYC).", "r²SCAN single point (44 atoms, 72 k-points): 18 s on 16 vCPUs (AMD EPYC).", "r²SCAN single point with band energies, 2 runs (44 atoms, 16 k-points): 18 s (bands at 71 k-points) and 24 s (bands at 68 k-points) on 16 vCPUs (AMD EPYC).", "r²SCAN+SOC single point with band energies, 2 runs (44 atoms, 16 k-points): 62 s (bands at 56 k-points) and 67 s (bands at 25 k-points) on 16 vCPUs (Intel Xeon).", "r²SCAN+SOC single point with band energies, 3 runs (44 atoms, 16 k-points): from 3.9 min (bands at 139 k-points) to 9.9 min (bands at 140 k-points) on 16 vCPUs (Intel Xeon), summing to 20 min.", "BoltzTraP2, band interpolation and Boltzmann transport, 3 runs (44 atoms, 16 bands): from 11 s (233 irreducible k-points) to 33 s (453 irreducible k-points) on 4 vCPUs (AMD EPYC), summing to 68 s.", "Together these used 6.3 vCPU-hours."]}}